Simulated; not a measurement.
{"formula": "Cr23C6", "space_group": "Fm-3m", "property": "magnetic ground state among collinear orders", "method": {"name": "r²SCAN", "program": "dft", "known_error": "On metals of V to Ni other than oxides and halides in our tests, it told rightly whether a magnet has a net moment or is an antiferromagnet in 82 of 96, made strong magnets' net moments 14% too large on average, and gave moments to 13 of 22 that have no magnetic order."}, "notes": ["The moments are spins alone, and a site's is that within a sphere whose radius is about 0.4 of its atom's shortest bond.", "A label such as Cr1 counts that element's sites, in the structure's order.", "The polarisation is averaged over about 0.1 eV.", "Moments that are too large can reverse the polarisation's sign, as they do in iron.", "r²SCAN puts the magnetic metals Cr, Fe and Co too low in energy beside many of their compounds, so one that has been made can seem unstable, most of all where that element is among its competing phases.", "In our tests r²SCAN made most magnetic metals' net moments too large, a few by over half. A weak moment can be several times too large, and even a large one may not be real."], "caution": "Some of these results are doubtful; see the notes after them.", "values": {"magnetic_order": "ferrimagnetic", "kind_of_order_is_decided_in_this_method": false, "net_moment_μB_per_formula_unit": 1.7, "magnetisation_T": 0.064, "site_moments_μB": {"Cr1": 2.39, "Cr2": [2.26, -2.4], "Cr3": {"from": -1.9, "to": 1.88}, "Cr4": {"from": -1.68, "to": 1.77}, "C": [0.04, 0.01]}, "spin_polarisation_at_fermi_level_percent": 7, "list_of_orders": [{"order": "the ground state's order (spins opposed in all of the Cr4–Cr4 pairs at 2.42 Å, all of the Cr2–Cr3 pairs at 2.46 Å, half of the Cr1–Cr4 pairs at 2.58 Å and half of the Cr3–Cr4 pairs at 2.66 Å)", "energy_meV_per_magnetic_atom": -66}, {"order": "spins opposed in 2/3 of the Cr4–Cr4 pairs at 2.42 Å, all of the Cr2–Cr3 pairs at 2.46 Å, 2/3 of the Cr1–Cr4 pairs at 2.58 Å and half of the Cr3–Cr4 pairs at 2.66 Å (0.9 to 2.5 μB on Cr)", "energy_meV_per_magnetic_atom": -12.5}, {"order": "spins opposed in none of the Cr4–Cr4 pairs at 2.42 Å, all of the Cr2–Cr3 pairs at 2.46 Å, all of the Cr1–Cr4 pairs at 2.58 Å and all of the Cr3–Cr4 pairs at 2.66 Å (0.3 to 2.2 μB on Cr)", "energy_meV_per_magnetic_atom": 0}]}, "structure": {"cell": {"a": 10.715}, "sites": [["Cr", "4a", 0, 0, 0], ["Cr", "8c", 0.25, 0.25, 0.25], ["Cr", "32f", 0.3824, 0.3824, 0.3824], ["Cr", "48h", 0, 0.17, 0.17], ["C", "24e", 0.2733, 0, 0]], "relaxed_in": "r²SCAN", "starting_structure": "a measured one from the Crystallography Open Database"}, "ground_state": {"method": "r²SCAN", "program": "dft", "energy_above_hull_meV_per_atom": 95}, "notes_on_the_results": {"notes": ["By their coarse meshes of k-points, the list's energies can be several meV off.", "The magnetic order is undecided, since most of the net moment is that of Cr spins, alone or in chains or layers, on which the other spins' couplings largely cancel, and no order was obtained that differs only in that these alternate. The values are for the one that ends lowest. Spins are opposed in all of the Cr4–Cr4 pairs at 2.42 Å and in all of the Cr2–Cr3 pairs at 2.46 Å.", "This is the lowest state found from 95 collinear starts. The list's distances and energies, per Cr, are from rougher runs with fewer k-points, on one structure close to the final one. With the two compared states relaxed and with the full k-points, this state lies 35 meV per Cr below the state that parallel spins led to. Some spins of a parallel start turned over by themselves, so there is no relaxed parallel state to compare with. The list leaves out further states, from +5.4 up.", "In its magnetic order, a distortion strains the crystal by up to 0.3% and shifts atoms by up to 0.07 Å, which is averaged out in the structure that is given."]}}